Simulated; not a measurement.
{"formula": "NbFeAs", "space_group": "Pnma", "property": "surface energy and work function", "of": {"face": "(0 0 1)", "termination": "Fe, with As at 0.61 Å beneath it as cut"}, "method": {"name": "r²SCAN on a slab", "program": "dft", "known_error": "In our r²SCAN tests on four faces of Fe and Ni, work functions were 0.25 to 1.0 eV too low, and Fe's mean surface energy matched measurement; other magnets' are untested."}, "notes": ["The slab was started in the crystal's magnetic order, and no other was tried at the face.", "The surface stress is rough: in our test on one face of a metal, it went from 0.8 to 1.9 N/m with the mesh and the thickness.", "The moments are sizes, for each element's outermost atoms, however deep those lie. Each is within a sphere whose radius is about 0.4 of its atom's shortest bond, so a change in that bond at the face changes the value by that alone.", "The slab is bare and stoichiometric. A learned potential (PET-OMat) chose its cut and starting positions, from which r²SCAN relaxed it. A reconstruction may have been missed, and no other thickness was tried.", "The remaining notes are on the crystal's structure and ground state.", "r²SCAN puts the magnetic metals Cr, Fe and Co too low in energy beside many of their compounds, so one that has been made can seem unstable, most of all where that element is among its competing phases.", "r²SCAN can give a metal moments that are too large, or that the real one lacks, and can choose the wrong order."], "caution": "The crystal's structure or ground state is in some doubt; see the notes after the results.", "values": {"surface_energy_J_per_m2": 1.65, "work_function_eV": 4.11, "tensile_surface_stress_averaged_over_directions_N_per_m": 3.1, "outer_atoms_move_out_from_slab_middle_A": {"Fe": -0.15}, "moment_within_spheres_of_topmost_atoms_μB": {"Fe": 2.99}, "their_moment_within_spheres_in_the_crystal_μB": {"Fe": 2.46}}, "structure": {"cell": {"a": 6.429, "b": 3.578, "c": 7.654}, "sites": [["Nb", "4c", 0.0412, 0.25, 0.1642], ["Fe", "4c", 0.1305, 0.25, 0.556], ["As", "4c", 0.2586, 0.25, 0.8618]], "relaxed_in": "r²SCAN", "starting_structure": "a calculated one from the Open Quantum Materials Database", "slab": {"atoms": 48, "thickness_A": 15.3, "surface_cell": {"a": 3.58, "b": 12.86, "gamma": 90.0}}}, "ground_state": {"method": "r²SCAN", "program": "dft", "energy_above_hull_meV_per_atom": 135, "magnetic_order": "antiferromagnetic"}, "notes_on_the_results": {"notes": ["The cut breaks 17.4 Fe–As (2.42 Å), 17.4 Nb–Fe (3.05 to 3.11 Å), 8.7 Fe–Fe (2.60 Å), 8.7 Nb–As (2.70 Å) and 8.7 Nb–Nb (3.11 Å) bonds per nm², for the two new faces together.", "The remaining notes are on the crystal's structure and ground state.", "Another structure of this formula, one built by analogy with a form of NbFeSb, in space group F-43m, lies 56 meV per atom below the crystal.", "In its magnetic order, a distortion strains the crystal by up to 0.4% and shifts atoms by up to 0.02 Å, which is averaged out in the structure that is given."]}, "run_times": {"this_property": ["The learned potential PET-OMat, first guess at the structure, which DFT may not use (24 atoms): 9 s on 4 vCPUs (AMD EPYC).", "The learned potential PET-OMat, screening and relaxations of candidate slabs, 3 runs (at most 96 atoms): from 2.0 min (1 face) to 4.5 min (9 faces) on 16 vCPUs (AMD EPYC), summing to 9.2 min.", "r²SCAN relaxation in a fixed cell, 3 runs (spin-polarised, cell with vacuum): from 3.0 min (48 atoms, 33 k-points, 6 steps) to 14 min (96 atoms, 18 k-points, 9 steps) on 16 vCPUs (AMD EPYC), summing to 23 min.", "r²SCAN single point, 6 runs (spin-polarised): from 1.7 min (24 atoms, 672 k-points) to 8.8 min (96 atoms, 32 k-points, cell with vacuum) on 16 vCPUs (AMD EPYC), summing to 22 min.", "Together these used 15 vCPU-hours.", "These runs were for 3 cuts of its faces together."]}}